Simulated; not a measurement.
{"formula": "Li2HfF6", "space_group": "P-31m", "property": "band gap's change with temperature", "method": {"name": "the non-adiabatic theory of Allen, Heine and Cardona, with r²SCAN's electrons and harmonic phonons from displaced atoms in a supercell, and a learned potential's thermal expansion", "program": "VASP 6.6.1, with our DFT code for the Born charges, the electronic permittivity and the expansion's effect on the gap; UPET 0.3.1 for the learned potentials; phonopy 4.13.0 to test the phonons; and our own scripts for the force constants, the longest polar waves, Fröhlich's estimate and the expansion", "known_error": "In our tests on tetrahedral group IV, III–V and II–VI semiconductors, 12 slopes near 300 K were typically 12% off measurement, mostly too gentle, and 15 zero-point shifts 40% off (most against the values in Miglio et al., arXiv:2011.12765), mostly too large in size, but other crystals may err far more: in LiH the method missed nearly all of the gap's measured fall from 0 to 300 K."}, "notes": ["Each shift, and each change of the cell, is from the static crystal, whose atoms are at rest. A band edge's shift is positive upward in energy. The edges' wave vectors are the ground state's, and a real or warm crystal may order its valleys otherwise. Excitons, spin–orbit coupling and the phonons' anharmonicity are left out.", "The thermal expansion is by the quasi-harmonic approximation to first order, in the learned potential PET-OMAD, on a structure that the potential relaxed and DFT didn't. Its strains are put on the cell that is given, and DFT gives their effect on the gap.", "Such potentials' expansions are typically 10 to 20% off measurement, and sometimes far more, and they often err on which axis expands more.", "The phonons were calculated in one supercell, of 54 atoms and with one wave vector for its electrons, and interpolated to a mesh of 16×16×16, with a correction for longer polar waves.", "A broadening of the levels by 20 meV leaves the polar phonons' part of the slope unsure by about 20%, and usually too steep.", "With Hf, spin–orbit coupling can change an edge and its shift.", "Fröhlich's binding, αħω, is what the field of the polar phonons alone would give a carrier at its band edge, and is only for comparison. Its mass is the square of the mean of √m over directions and over the edge's bands, a polar phonon's energy from the edge.", "The gap at 300 K is the ground state's gap without spin–orbit coupling plus the shift, so it has that gap's error.", "The remaining notes are on the crystal's structure and ground state.", "The gap of a halide in r²SCAN is typically 25 to 35% too narrow, by our tests."], "caution": "Some of these results are doubtful; see the notes after them.", "structure": {"cell": {"a": 4.942, "c": 4.62}, "sites": [["Li", "2c", "1/3", "2/3", 0], ["Hf", "1b", 0, 0, 0.5], ["F", "6k", 0.3293, 0, 0.2442]], "relaxed_in": "r²SCAN", "starting_structure": "a measured one from the Crystallography Open Database"}, "values": {"slope_at_300_K_meV_per_K": -2.17, "zero_point_shift_meV": -1407, "shift_at_300_K_meV": -1737, "change_from_0_to_300_K_meV": -330, "band_gap_at_300_K_in_r²SCAN_eV": 6.56, "by_vibrations_at_a_fixed_lattice": {"slope_at_300_K_meV_per_K": -2.12, "zero_point_shift_meV": -1398, "shift_at_300_K_meV": -1717}, "by_thermal_expansion": {"slope_at_300_K_meV_per_K": -0.06, "zero_point_shift_meV": -9, "shift_at_300_K_meV": -20}, "valence_edge_at_a_fixed_lattice": {"at": "Γ", "slope_at_300_K_meV_per_K": 1.3, "zero_point_shift_meV": 688, "shift_at_300_K_meV": 895}, "conduction_edge_at_a_fixed_lattice": {"at": "M", "slope_at_300_K_meV_per_K": -0.82, "zero_point_shift_meV": -709, "shift_at_300_K_meV": -822}, "frohlich_coupling": {"hole": 11, "electron": 11}, "frohlich_binding_meV": {"hole": 716, "electron": 713}, "frohlich_mass_m_e": {"hole": 5.5, "electron": 5.4}, "mean_electronic_permittivity": 2.2, "mean_static_permittivity": 8.0, "mean_polar_phonon_meV": 64, "mean_phonon_meV": 38, "rms_displacement_along_one_axis_pm": {"Li": {"0 K": 8.5, "300 K": 11.5}, "F": {"0 K": 6.1, "300 K": 10.1}, "Hf": {"0 K": 3.1, "300 K": 7.4}}, "volume_change_in_a_learned_potential_percent": {"0 K": 1.94, "300 K": 3.7}, "axes_change_at_300_K_in_a_learned_potential_percent": {"a": 1.44, "c": 0.78}}, "ground_state": {"method": "r²SCAN", "program": "our DFT code", "energy_above_hull_meV_per_atom": 0, "band_gap_eV": 8.3, "band_gap_with_spin_orbit_eV": 8.22, "magnetic_order": "none"}, "notes_on_the_results": {"notes": ["A second learned potential, PET-MAD, gives its own expansion, likewise of a structure that it relaxed, which moves the gap by −11 meV at 0 K and −23 meV at 300 K, with a slope of −0.062 meV/K.", "Halving that mesh moves the shifts at 0 and 300 K by 3 and 9 meV, and the slope by 0.09 meV/K.", "A hole couples so strongly that it may well trap itself, which this theory leaves out.", "An electron couples so strongly that it may well trap itself, which this theory leaves out.", "In VASP's runs for the vibrations, the gap between the wave vectors of the ground state's edges is 8.26 eV before any shift.", "The remaining notes are on the crystal's structure and ground state.", "Learned potentials relaxed some other structures of this formula and put them higher, and DFT didn't calculate them, so one may still be lower."]}, "run_times": {"this_property": ["Our DFT code, r²SCAN single point, 8 runs (9 atoms): from 6 s (5×5×5 k-mesh) to 9 s (8×8×8 k-mesh) on 4 vCPUs (AMD EPYC), summing to 61 s.", "Our DFT code, r²SCAN DFPT permittivity and Born charges with their ground state (9 atoms, 5×5×5 k-mesh, further k-points of its own for the field's response): 11 s on 4 vCPUs (AMD EPYC).", "The learned potential PET-OMAD, relaxation, and quasi-harmonic phonons in supercells (9-atom unit cell): 3.0 min on 4 vCPUs (AMD EPYC).", "Our DFT code, r²SCAN single point with band energies, 7 runs (9 atoms): from 6 s (5×5×5 k-mesh, bands at 49 k-points) to 7 s (96 k-points, bands at 49 k-points) on 4 vCPUs (AMD EPYC), summing to 45 s.", "The learned potential PET-MAD, relaxation, and quasi-harmonic phonons in supercells (9-atom unit cell): 3.8 min on 4 vCPUs (AMD EPYC).", "Our DFT code, r²SCAN single point with band energies, 3 runs (9 atoms, 5×5×5 k-mesh): from 6 s (bands at 33 k-points) to 8 s (bands at 42 k-points) on 4 vCPUs (AMD EPYC), summing to 21 s."]}}